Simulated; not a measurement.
{"formula": "VSi2", "space_group": "P6_422", "property": "relaxed structure and ground state", "method": {"name": "AM05", "program": "VASP 6.6.1", "in_general": "The crystal is relaxed with density functional theory in VASP, a plane-wave PAW code, using AM05, a GGA functional, with spin. DFT starts from a learned potential's guess (PET-MAD or PET-OMat) where that lies near the starting structure, and from the starting structure too where the guess goes far. A few collinear magnetic orders are tried wherever a moment survives, and the relaxation keeps the starting symmetry unless such an order lowers it. All this is at 0 K, for perfectly ordered crystals, without zero-point energy, spin–orbit coupling, a Hubbard U or long-range dispersion forces. VASP gives the energies, forces and stresses, and our own optimiser moves the atoms and the cell, with the stress corrected for the finite cutoff."}, "values": {"volume_Å3_per_atom": 12.37, "density_g_per_cm3": 4.79, "formation_energy_eV_per_atom": -0.651, "band_gap_eV": 0.0, "magnetic_order": "none"}, "structure": {"cell": {"a": 4.511, "c": 6.317}, "sites": [["V", "3c", 0.5, 0, 0], ["Si", "6i", 0.1632, 0.3264, 0]], "relaxed_in": "AM05", "starting_structure": "a measured one from the Crystallography Open Database", "before_relaxation": {"space_group": "P6_422", "cell": {"a": 4.573, "c": 6.374}, "sites": [["V", "3c", 0.5, 0, 0], ["Si", "6i", 0.1626, 0.3252, 0]]}}, "measured": ["Measured at an unlisted temperature: a = 4.573 Å and c = 6.374 Å (Materials Research Society Symposia Proceedings 646 N4.3.1, 2001; COD 1532198). The relaxed volume is 3.6% smaller. In the measured cell, the relaxed fractional coordinates put every atom within 0.01 Å of its measured place."], "notes_on_the_results": {"notes": ["Relaxed VSi₂: space group P6_422, 9 atoms in the primitive cell, 12.37 Å³ per atom, 4.79 g/cm³", "Neighbours: V has 10 Si (4 at 2.48, 4 at 2.59 and 2 at 2.63 Å) and 4 V at 3.09 Å. Si has 5 Si (2 at 2.46, 1 at 2.55 and 2 at 2.63 Å) and 5 V (2 at 2.48, 2 at 2.59 and 1 at 2.63 Å).", "Formation energy: −0.651 eV per atom, from bcc V (space group Im-3m) and Si (space group Fd-3m).", "Magnetism: no moments. No lower state came from starting with parallel spins.", "Band gap (AM05): none, so it is a metal. The density of states at the Fermi level, averaged over about 0.1 eV, is 0.71 per eV per atom."]}, "run_times": {"this_calculation": ["VASP, AM05 single point, 4 runs (9 atoms): from 19 s (48 k-points, spin-polarised, light settings) to 34 s (245 k-points, spin-polarised, light settings) on 16 vCPUs, summing to 1.9 min.", "The learned potential PET-OMat, finite-difference Hessian to precondition DFT's relaxation, 2 runs (9 atoms): 10 to 12 s each on 4 vCPUs (AMD EPYC).", "VASP, AM05 relaxation, 2 runs (9 atoms): 64 s (567 k-points, 3 steps) and 80 s (245 k-points, 4 steps) on 16 vCPUs.", "VASP, AM05 single point with band energies (9 atoms, 567 k-points, bands at 109 k-points): 42 s on 16 vCPUs (Intel Xeon).", "Together these used 81 vCPU-minutes."]}}